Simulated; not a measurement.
{"formula": "K3Hg4", "space_group": "Immm", "property": "relaxed structure and formation energy", "method": {"name": "r²SCAN", "program": "our DFT code", "known_error": "On alloys and other crystals with few anions or none in our tests, it missed measured formation enthalpies by 0.05 eV per atom and volumes by 1.5% on average. Its competing phases and elements may have used any of our builds. Put on one zero, their energies agreed within 0.13 meV per atom in nine of ten, but about one magnetic run in fifty ended in another state."}, "notes": ["A learned potential took the relaxation's first steps, and DFT finished it. No distortion of lower symmetry was looked for, except any that an order of spins or orbitals brings, so the crystal may be unstable against one.", "The values with spin–orbit coupling rest on a further run, with no atom moved. All the others leave it out. In our tests on six compounds, our DFT code and VASP differed by 0.01 eV per atom on average in the coupling's effect on the formation energy.", "The hull is built from a list of measured and predicted phases of these elements, in the same method. Most of those were relaxed by a learned potential and then loosely by DFT, which in a few left the potential's cell as it was.", "The states at the Fermi level are averaged over about 0.1 eV.", "A label such as K1 counts that element's sites, in the structure's order.", "The formation energy is relative to bcc K and solid Hg.", "Our list of phases has no other structure of this formula, so none was compared."], "structure": {"cell": {"a": 4.739, "b": 4.962, "c": 21.757}, "sites": [["K", "2a", 0, 0, 0], ["K", "4j", 0.5, 0, 0.3121], ["Hg", "4i", 0, 0, 0.4323], ["Hg", "4j", 0.5, 0, 0.1442]], "relaxed_in": "r²SCAN", "before_relaxation": {"source": "a calculated one from the Alexandria database", "space_group": "Immm", "cell": {"a": 4.621, "b": 5.196, "c": 21.942}, "sites": [["K", "2a", 0, 0, 0], ["K", "4j", 0.5, 0, 0.3108], ["Hg", "4i", 0, 0, 0.4316], ["Hg", "4j", 0.5, 0, 0.1438]]}}, "values": {"formation_energy_eV_per_atom": -0.27, "energy_above_hull_meV_per_atom": 14, "cohesive_energy_eV_per_atom": 0.9, "band_gap_eV": 0.0, "states_at_fermi_level_per_eV_per_atom": 0.5, "unenhanced_sommerfeld_coefficient_mJ_per_K2_per_mol_of_atoms": 1.19, "density_g_per_cm3": 5.97, "volume_Å3_per_atom": 36.54, "magnetic_order": "none", "formation_energy_with_spin_orbit_eV_per_atom": -0.291, "band_gap_with_spin_orbit_eV": 0.0, "states_at_fermi_level_with_spin_orbit_per_eV_per_atom": 0.43, "dimensions_of_bonding": 3, "is_polar": false, "nearest_neighbours_Å": {"Hg–Hg": 2.95, "K–Hg": 3.53}, "neighbours": {"K1": "12 Hg (8 at 3.73 and 4 at 3.93 Å)", "K2": "7 Hg (2 at 3.53, 4 at 3.56 and 1 at 3.65 Å) and 4 K at 4.37 Å", "Hg1": "3 Hg (1 at 2.95 and 2 at 2.99 Å) and 6 K (2 at 3.53 and 4 at 3.73 Å)", "Hg2": "2 Hg at 2.99 Å (112° apart) and 7 K (4 at 3.56, 1 at 3.65 and 2 at 3.93 Å)"}, "lowest_mixture_of_other_formulas": [{"formula": "K5Hg7", "space_group": "Pbcm", "share_of_atoms": 0.857, "formation_energy_eV_per_atom": -0.287, "structure_is_from": "the Materials Project"}, {"formula": "KHg", "space_group": "P-1", "share_of_atoms": 0.143, "formation_energy_eV_per_atom": -0.265, "structure_is_from": "the Materials Project"}], "energy_above_that_mixture_meV_per_atom": 14}, "notes_on_the_results": {"notes": ["No lower state came from starting with parallel spins."]}, "run_times": {"relaxation_and_ground_state": ["The learned potential PET-MAD, first guess at the structure, which DFT may not use (7 atoms): 12 s on 4 vCPUs (AMD EPYC).", "Our DFT code, r²SCAN single point, 4 runs (7 atoms): from 12 s to 21 s (both of those: 128 k-points, spin-polarised, light settings) on 4 vCPUs (Intel Xeon), summing to 62 s.", "Our DFT code, r²SCAN relaxation, 2 runs (7 atoms): 18 s (384 k-points, 5 steps) and 21 s (160 k-points, 7 steps) on 16 vCPUs (Intel Xeon).", "Our DFT code, r²SCAN single point with band energies (7 atoms, 240 k-points, bands at 147 k-points): 9 s on 16 vCPUs (Intel Xeon).", "Our DFT code, r²SCAN single point with density of states (7 atoms, 72 k-points, 576-point k-mesh for the density of states): 20 s on 4 vCPUs (Intel Xeon).", "Our DFT code, r²SCAN+SOC single point with density of states (7 atoms, 72 k-points, 576-point k-mesh for the density of states): 10 s on 16 vCPUs (AMD EPYC).", "Together these used 22 vCPU-minutes."]}}